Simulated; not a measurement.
{"material": "amorphous Si₀.₇Ti₀.₃O₁.₂₂N₀.₅₂ on GaN", "family": "amorphous insulators on GaN and silicon carbide", "design": {"channel": "GaN", "host": "Si", "guest": "Ti", "share": 0.3, "nitrogen": 0.3}, "what": "one cell of amorphous Si₀.₇Ti₀.₃O₁.₂₂N₀.₅₂", "formula": "Ti13N22O53Si30", "method": "Quenched from the melt with the learned potential PET-MAD, which also gave the vibrations, and relaxed with its cell in r²SCAN (our DFT code). The gap with vibrations is from one snapshot, so its difference from the gap at rest is noisy. A gap is at Γ. It passes over one filled level for every 20 anions, and up to as many empty ones that are spread over fewer than ten atoms. The optical permittivity is from r²SCAN in VASP.", "check_against_measurements": {"summary": "Barriers for holes were compared with 18 photoemission values from three groups, mostly of simple oxides on GaN. A change of insulator within one group's values was 0.63 eV off, against 1.03 eV for predicting no change, but among the metal oxides alone it was hardly better than predicting no change. Barriers for electrons failed the same check (1.6 eV off, no better than no change), and oxynitrides, the interface's own dipole and the other properties are unchecked.", "properties": {"barrier for holes": {"bar": "missed, with an error in a change of 0.63 eV, where 0.5 was allowed and predicting no change gives 1.03", "least_change_taken_as_resolved": "0.65 eV"}}, "failed": {"barrier for electrons": "an error in a change of 1.63 eV, against a bar of 0.50 and 1.60 for predicting no change"}}, "known_limit": "Against 12 measured cases on GaN and SiC, ten of this method's conduction edges were within about 0.8 eV, as often high as low. MgO's was about 3 eV too low, and that of an oxide of Al and Ti 1.5 eV too high. So a change in the barrier for electrons between insulators was no better than predicting none.", "caveats": ["By our own rule, a cell is partly crystallised if its cations' strongest Bragg peak is over half a perfect crystal's. Glassy ones have 0.15 to 0.4 of it, and some lie between.", "The hybrid's gaps of these glasses can miss those of real films by about 2 eV either way. Silica's is 9.9 eV against a measured 8.9 (Afanas'ev and Stesmans, 2000), and MgO's barriers on GaN are 2.3 eV for holes and 0.1 for electrons, against a measured 1.2 and 2.8 (Supardan and colleagues, 2019)."], "quench_ps": 13.8, "partly_crystallised": false, "density_g_cm3": 2.674, "optical_permittivity_zz": 3.137, "gap_ev": {"r2scan": 2.925, "hse06": 3.961, "dielectric_dependent_pbe0": 5.333, "dielectric_dependent_pbe0_with_vibrations": 5.238}, "cations": {"Si": {"anions_around": 4.0, "median_bond_angstrom": 1.651}, "Ti": {"anions_around": 4.692, "median_bond_angstrom": 1.881}}, "largest_force_left_ev_angstrom": 0.049, "structure_from_learned_potential": {"lattice_angstrom": [[11.743, 0.0, 0.0], [0.0, 11.743, 0.0], [0.0, 0.0, 11.743]], "sites_fractional": [["O", 0.2358, 0.7383, 0.3813], ["O", 0.9657, 0.5978, 0.3496], ["O", 0.6832, 0.0721, 0.4416], ["N", 0.6625, 0.4561, 0.6642], ["Si", 0.1306, 0.0007, 0.3796], ["Si", 0.8932, 0.9032, 0.3786], ["Si", 0.6716, 0.0486, 0.3027], ["Si", 0.5662, 0.9388, 0.1074], ["N", 0.8197, 0.7668, 0.0858], ["O", 0.8936, 0.9771, 0.4939], ["O", 0.0439, 0.3968, 0.4362], ["Si", 0.948, 0.3498, 0.8642], ["O", 0.196, 0.874, 0.1387], ["N", 0.3043, 0.2042, 0.9503], ["Si", 0.7398, 0.638, 0.058], ["Ti", 0.153, 0.8003, 0.264], ["Si", 0.674, 0.172, 0.5425], ["O", 0.0871, 0.6829, 0.187], ["O", 0.3932, 0.7057, 0.2365], ["Si", 0.2323, 0.1239, 0.0421], ["O", 0.4026, 0.1782, 0.7682], ["Si", 0.2731, 0.2219, 0.814], ["O", 0.8334, 0.3959, 0.8003], ["Si", 0.5184, 0.4693, 0.7131], ["O", 0.1833, 0.13, 0.7618], ["N", 0.4504, 0.5887, 0.6503], ["Si", 0.5824, 0.4503, 0.1381], ["O", 0.5869, 0.1251, 0.847], ["O", 0.4063, 0.7683, 0.7986], ["O", 0.8751, 0.3935, 0.5846], ["O", 0.1748, 0.5252, 0.3271], ["O", 0.8609, 0.7459, 0.8506], ["O", 0.9323, 0.3478, 0.0008], ["Si", 0.1424, 0.4891, 0.455], ["O", 0.2613, 0.9738, 0.3429], ["O", 0.0591, 0.4351, 0.8425], ["N", 0.035, 0.8897, 0.3375], ["O", 0.9149, 0.1866, 0.1872], ["O", 0.9729, 0.044, 0.6806], ["Si", 0.6632, 0.2207, 0.0831], ["Ti", 0.6869, 0.0262, 0.9072], ["Si", 0.7773, 0.3609, 0.6781], ["O", 0.0893, 0.5939, 0.5324], ["Ti", 0.8362, 0.9208, 0.1246], ["N", 0.5521, 0.7978, 0.0854], ["O", 0.2789, 0.7518, 0.619], ["O", 0.4524, 0.7603, 0.4632], ["O", 0.6487, 0.2861, 0.4674], ["Si", 0.4877, 0.6337, 0.5152], ["N", 0.7724, 0.2073, 0.6523], ["Ti", 0.502, 0.8186, 0.9197], ["Si", 0.4092, 0.5087, 0.9509], ["Ti", 0.4628, 0.1298, 0.9403], ["N", 0.4835, 0.4565, 0.8453], ["N", 0.7042, 0.9759, 0.0737], ["O", 0.5512, 0.4038, 0.2642], ["O", 0.5503, 0.1407, 0.6022], ["O", 0.0463, 0.2457, 0.5867], ["Si", 0.7218, 0.7421, 0.8333], ["Si", 0.105, 0.9181, 0.0422], ["O", 0.7979, 0.9661, 0.2877], ["Ti", 0.4906, 0.6656, 0.1219], ["O", 0.8356, 0.6041, 0.5653], ["Si", 0.4371, 0.2048, 0.6367], ["O", 0.8377, 0.4019, 0.2069], ["O", 0.1213, 0.1839, 0.0993], ["N", 0.3042, 0.212, 0.5735], ["O", 0.747, 0.1672, 0.9934], ["O", 0.182, 0.0109, 0.9754], ["Ti", 0.9364, 0.6806, 0.483], ["O", 0.8864, 0.244, 0.4185], ["N", 0.4835, 0.9749, 0.986], ["N", 0.4352, 0.1817, 0.3507], ["Si", 0.3665, 0.6971, 0.3697], ["Si", 0.9992, 0.9477, 0.582], ["O", 0.6779, 0.6523, 0.9319], ["O", 0.4468, 0.3549, 0.6308], ["Si", 0.7064, 0.5906, 0.6128], ["O", 0.5294, 0.19, 0.0668], ["O", 0.8427, 0.7797, 0.4071], ["N", 0.2156, 0.602, 0.7565], ["O", 0.8089, 0.0376, 0.8141], ["O", 0.0822, 0.1059, 0.3029], ["Si", 0.3462, 0.674, 0.7194], ["Si", 0.2974, 0.3531, 0.6163], ["Ti", 0.9329, 0.714, 0.9846], ["Si", 0.9595, 0.3173, 0.5085], ["Si", 0.0294, 0.1129, 0.1728], ["Si", 0.0617, 0.5655, 0.2548], ["N", 0.8672, 0.5659, 0.035], ["N", 0.0141, 0.8026, 0.5996], ["N", 0.5499, 0.987, 0.2471], ["Ti", 0.5583, 0.2703, 0.337], ["Si", 0.876, 0.1291, 0.7386], ["O", 0.4239, 0.6493, 0.9774], ["N", 0.638, 0.5833, 0.1438], ["Si", 0.9145, 0.4456, 0.097], ["N", 0.6849, 0.1867, 0.2381], ["N", 0.1203, 0.0109, 0.5237], ["O", 0.4063, 0.5705, 0.4191], ["O", 0.4556, 0.4696, 0.0797], ["N", 0.2472, 0.3555, 0.7517], ["Si", 0.1949, 0.4735, 0.8266], ["Ti", 0.1384, 0.7014, 0.6392], ["O", 0.6929, 0.6864, 0.7101], ["O", 0.0355, 0.4695, 0.161], ["O", 0.3212, 0.0895, 0.1431], ["Ti", 0.3904, 0.055, 0.2764], ["O", 0.2704, 0.4817, 0.9437], ["O", 0.9531, 0.2208, 0.811], ["Ti", 0.1553, 0.1405, 0.6113], ["Ti", 0.8296, 0.2678, 0.2772], ["O", 0.6636, 0.3596, 0.0743], ["O", 0.6235, 0.6171, 0.5056], ["O", 0.2483, 0.4412, 0.5273], ["O", 0.0579, 0.8095, 0.9722], ["N", 0.9911, 0.9881, 0.1058], ["N", 0.6435, 0.8617, 0.8556]]}, "structure_after_r2scan": {"lattice_angstrom": [[11.448, -0.02, -0.181], [-0.02, 11.827, -0.308], [-0.181, -0.308, 12.03]], "sites_fractional": [["O", 0.2372, 0.745, 0.3815], ["O", 0.9649, 0.5995, 0.3455], ["O", 0.6797, 0.0813, 0.4333], ["N", 0.6618, 0.4572, 0.665], ["Si", 0.1286, 0.0058, 0.3756], ["Si", 0.8893, 0.9025, 0.3732], ["Si", 0.6711, 0.0569, 0.2976], ["Si", 0.569, 0.9406, 0.105], ["N", 0.8264, 0.7648, 0.0829], ["O", 0.8878, 0.9777, 0.488], ["O", 0.0358, 0.4025, 0.4396], ["Si", 0.9463, 0.3519, 0.8663], ["O", 0.2046, 0.8706, 0.1411], ["N", 0.3022, 0.196, 0.9466], ["Si", 0.742, 0.6367, 0.0555], ["Ti", 0.1581, 0.8047, 0.2642], ["Si", 0.6688, 0.1771, 0.5376], ["O", 0.0937, 0.6794, 0.1935], ["O", 0.4078, 0.7101, 0.2509], ["Si", 0.2314, 0.1223, 0.0386], ["O", 0.4057, 0.1834, 0.7681], ["Si", 0.2728, 0.2223, 0.8143], ["O", 0.827, 0.3948, 0.8057], ["Si", 0.5177, 0.4728, 0.7149], ["O", 0.184, 0.1275, 0.7563], ["N", 0.4461, 0.5862, 0.6511], ["Si", 0.5836, 0.4517, 0.1364], ["O", 0.5842, 0.1011, 0.845], ["O", 0.4077, 0.7589, 0.8068], ["O", 0.8757, 0.3971, 0.5943], ["O", 0.1764, 0.5233, 0.3368], ["O", 0.8697, 0.7286, 0.8542], ["O", 0.9359, 0.3449, 0.9993], ["Si", 0.1409, 0.4915, 0.4596], ["O", 0.2619, 0.9775, 0.3399], ["O", 0.0537, 0.4416, 0.8471], ["N", 0.0319, 0.8934, 0.3295], ["O", 0.914, 0.1835, 0.1856], ["O", 0.9741, 0.05, 0.6713], ["Si", 0.6618, 0.2185, 0.0829], ["Ti", 0.7003, 0.0228, 0.9067], ["Si", 0.776, 0.3616, 0.6806], ["O", 0.0877, 0.601, 0.5316], ["Ti", 0.8411, 0.9186, 0.1274], ["N", 0.5608, 0.7984, 0.089], ["O", 0.2721, 0.7493, 0.6314], ["O", 0.4533, 0.7579, 0.4799], ["O", 0.6404, 0.2922, 0.4724], ["Si", 0.4824, 0.6295, 0.5224], ["N", 0.771, 0.2096, 0.6488], ["Ti", 0.5094, 0.8083, 0.9247], ["Si", 0.4102, 0.5132, 0.9518], ["Ti", 0.4604, 0.1124, 0.9351], ["N", 0.482, 0.4671, 0.8433], ["N", 0.7097, 0.9789, 0.0735], ["O", 0.5563, 0.4105, 0.2597], ["O", 0.5463, 0.1422, 0.5963], ["O", 0.0457, 0.2501, 0.581], ["Si", 0.7271, 0.7338, 0.8364], ["Si", 0.1122, 0.9122, 0.0455], ["O", 0.7953, 0.9682, 0.2845], ["Ti", 0.4953, 0.6722, 0.1289], ["O", 0.8362, 0.6051, 0.5613], ["Si", 0.4343, 0.2061, 0.6392], ["O", 0.8417, 0.4027, 0.202], ["O", 0.1208, 0.1827, 0.0983], ["N", 0.2988, 0.2121, 0.5749], ["O", 0.7474, 0.1652, 0.9939], ["O", 0.1837, 0.0025, 0.9767], ["Ti", 0.9303, 0.6829, 0.4766], ["O", 0.877, 0.2522, 0.4168], ["N", 0.4785, 0.9636, 0.9879], ["N", 0.4348, 0.1903, 0.3417], ["Si", 0.3698, 0.6999, 0.377], ["Si", 0.9971, 0.9498, 0.5738], ["O", 0.6767, 0.6504, 0.9308], ["O", 0.4441, 0.3549, 0.6374], ["Si", 0.7083, 0.5862, 0.613], ["O", 0.5269, 0.1818, 0.0582], ["O", 0.8387, 0.78, 0.3979], ["N", 0.2107, 0.5985, 0.7562], ["O", 0.8138, 0.0417, 0.8074], ["O", 0.0852, 0.1099, 0.3006], ["Si", 0.3421, 0.6671, 0.7237], ["Si", 0.2905, 0.3518, 0.6218], ["Ti", 0.9419, 0.7019, 0.988], ["Si", 0.9554, 0.3232, 0.5103], ["Si", 0.0327, 0.1124, 0.1714], ["Si", 0.0664, 0.5655, 0.2586], ["N", 0.8697, 0.5606, 0.0359], ["N", 0.009, 0.8064, 0.5916], ["N", 0.5476, 0.994, 0.2393], ["Ti", 0.5573, 0.2831, 0.337], ["Si", 0.8753, 0.1322, 0.733], ["O", 0.4247, 0.6521, 0.9862], ["N", 0.6426, 0.5841, 0.1399], ["Si", 0.9183, 0.4435, 0.0962], ["N", 0.6833, 0.1929, 0.2365], ["N", 0.1184, 0.0117, 0.5166], ["O", 0.3974, 0.5717, 0.4214], ["O", 0.4551, 0.4688, 0.075], ["N", 0.2418, 0.3537, 0.7546], ["Si", 0.1913, 0.4754, 0.8265], ["Ti", 0.1281, 0.7041, 0.6473], ["O", 0.6944, 0.6823, 0.712], ["O", 0.0429, 0.468, 0.1625], ["O", 0.322, 0.0914, 0.1396], ["Ti", 0.388, 0.0597, 0.2719], ["O", 0.268, 0.4873, 0.9429], ["O", 0.9563, 0.225, 0.8064], ["Ti", 0.1499, 0.1411, 0.6103], ["Ti", 0.8341, 0.274, 0.273], ["O", 0.6606, 0.3554, 0.0735], ["O", 0.6195, 0.6062, 0.5086], ["O", 0.2431, 0.4409, 0.5374], ["O", 0.0662, 0.7989, 0.9769], ["N", 0.9963, 0.9846, 0.1049], ["N", 0.653, 0.8558, 0.8642]]}, "run_times": ["r²SCAN and HSE06 on the channel's crystal in our DFT code (4 atoms): 11 s on 16 vCPUs (Intel Xeon).", "melt, quench and vibrations of the glass with PET-MAD, 6 runs (118 atoms): 959 to 1,704 s each on 4 vCPUs (Intel Xeon).", "r²SCAN relaxation of the glass in our DFT code, 6 runs (118 atoms): 251 to 644 s each on 16 vCPUs (Intel Xeon).", "levels of the glass in our DFT code, once with HSE06 and twice with dielectric-dependent PBE0, 6 runs (118 atoms): 392 to 620 s each on 16 vCPUs (Intel Xeon).", "melt and quench of the insulator on the channel with PET-MAD, 10 runs (302 atoms): 765 to 1,683 s each on 16 vCPUs (AMD EPYC, Intel Xeon).", "r²SCAN relaxation of the stack in our DFT code, 10 runs (392 atoms): 387 to 962 s each on 16 vCPUs (Intel Xeon)."]}